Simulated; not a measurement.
{"formula": "LiB3O5", "space_group": "Pna2_1", "property": "relaxed structure and ground state", "method": {"name": "r²SCAN+D3", "program": "dft", "in_general": "The crystal is relaxed with density functional theory in a plane-wave PAW code, using r²SCAN+D3, with spin. That is r²SCAN, a meta-GGA functional, with the D3(BJ) correction for dispersion forces. DFT starts from a learned potential's guess (PET-MAD or PET-OMat) where that lies near the starting structure, and from the starting structure too where the guess goes far. A few collinear magnetic orders are tried wherever a moment survives, and the relaxation keeps the starting symmetry unless such an order lowers it. All this is at 0 K, for perfectly ordered crystals, without zero-point energy, spin–orbit coupling or a Hubbard U. D3 adds an attraction between pairs of atoms, whose strength goes by their elements and their numbers of neighbours. It is used with Becke–Johnson damping and without its three-body term. D4 has one, but its pair terms differ too, since they depend on charges and have other fitted numbers. In the binding between layers, chains or molecules, that difference outweighed the triples in about half of 38 crystals that we compared. For some elements the pairs' strength can change abruptly with the number of neighbours, which put steps of up to 75 meV per atom in the energies of their measured crystals as we scaled the cells. Such steps turned up with Cr, Mn, Fe, Co, Ni, Ge, Mo, Tc, Ru, Pd, In, Sn, W, Re, Tl and Pb, though seldom with some of them."}, "structure": {"cell": {"a": 8.333, "b": 7.325, "c": 5.174}, "sites": [["Li", "4a", 0.0835, 0.0681, 0], ["B", "4a", 0.0093, 0.6648, 0.1395], ["B", "4a", 0.1568, 0.7492, 0.7604], ["B", "4a", 0.1962, 0.4427, 0.9422], ["O", "4a", 0.0588, 0.7992, 0.9658], ["O", "4a", 0.0862, 0.5032, 0.1442], ["O", "4a", 0.1176, 0.294, 0.7952], ["O", "4a", 0.1579, 0.8741, 0.5645], ["O", "4a", 0.241, 0.5909, 0.7603]], "relaxed_in": "r²SCAN+D3", "starting_structure": "a measured one from the Crystallography Open Database", "before_relaxation": {"space_group": "Pna2_1", "cell": {"a": 8.444, "b": 7.378, "c": 5.142}, "sites": [["Li", "4a", 0.0872, 0.0667, 0], ["B", "4a", 0.0097, 0.6643, 0.1448], ["B", "4a", 0.1571, 0.7485, 0.7651], ["B", "4a", 0.1943, 0.4432, 0.9481], ["O", "4a", 0.0581, 0.7978, 0.9694], ["O", "4a", 0.0865, 0.5044, 0.152], ["O", "4a", 0.1161, 0.2954, 0.8008], ["O", "4a", 0.1613, 0.8748, 0.5707], ["O", "4a", 0.2388, 0.5903, 0.7646]]}}, "values": {"volume_Å3_per_atom": 8.77, "density_g_per_cm3": 2.51, "formation_energy_eV_per_atom": -2.604, "band_gap_eV": 7.22, "least_direct_gap_eV": 7.22, "magnetic_order": "none"}, "measured": ["Measured at 293 K: a = 8.444 Å, b = 7.378 Å and c = 5.142 Å (Acta Crystallographica B, 1997; COD 2101954). The relaxed volume is 1.4% smaller. In the measured cell, the relaxed fractional coordinates put every atom within 0.05 Å of its measured place."], "notes_on_the_results": {"notes": ["Relaxed LiB₃O₅: space group Pna2_1, 36 atoms in the primitive cell, 8.77 Å³ per atom, 2.51 g/cm³", "Neighbours: Li has 4 O (2 at 1.99, 1 at 2.00 and 1 at 2.08 Å) [LiO₄, with angles of 93 to 142°; 1 more O at 2.74 Å]. B1 and B2 have 3 O at 1.35 to 1.40 Å. B3 has 4 O (2 at 1.46 and 2 at 1.48 Å). O1, O3, O4 and O5 have 2 B at 1.36 to 1.48 Å (119 to 124° apart) and 1 Li at 1.99 to 2.08 Å. O2 has 2 B at 1.35 and 1.46 Å (124° apart). The shortest Li–Li distance is 3.10 Å.", "Formation energy: −2.604 eV per atom, from bcc Li (space group Im-3m), α-rhombohedral B (space group R-3m) and O₂ molecules.", "Magnetism: no moments survive from a start with parallel spins.", "Band gap (r²SCAN+D3): 7.22 eV, direct, at Γ."]}, "run_times": {"this_calculation": ["The learned potential PET-MAD, first guess at the structure, which DFT may not use (36 atoms): 16 s on 4 vCPUs (Intel Xeon).", "r²SCAN+D3 single point, 2 runs (36 atoms): 8 s (175 k-points) and 43 s (45 k-points, spin-polarised) on 16 vCPUs.", "r²SCAN+D3 relaxation (36 atoms, 45 k-points, 7 steps): 41 s on 16 vCPUs (AMD EPYC).", "r²SCAN+D3 single point with band energies (36 atoms, 36 k-points, bands at 81 k-points): 18 s on 16 vCPUs (AMD EPYC).", "r²SCAN+D3 single point with band energies (36 atoms, 36 k-points, bands at 5 k-points): 21 s on 4 vCPUs (AMD EPYC).", "s-dftd3, D3 dispersion energies at several volumes (36 atoms): 1 s on 4 vCPUs (AMD EPYC).", "Together these used 32 vCPU-minutes."]}}